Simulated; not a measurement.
{"formula": "Cs6SrI8", "space_group": "R-3", "property": "electric field gradients and quadrupole couplings", "method": {"name": "r²SCAN+rVV10", "program": "dft", "known_error": "In our tests on 74 crystals, 83 quadrupole couplings of various elements lay typically 10% from the measured ones, and within 25% four times in five, though small ones can be far off."}, "notes": ["The gradients are for atoms at rest. Vzz is the tensor's principal value of largest size. A coupling is the size of eQVzz/h, for the isotope's tabulated quadrupole moment Q (Stone, IAEA, INDC(NDS)-0833, 2021). A site's number counts its element's sites in the structure's order.", "Spin–orbit coupling is left out, which can move the gradients at and beside I. In our tests it moved some heavy elements' by next to nothing, and Bi's in Bi₂Se₃ by over half.", "The remaining notes are on the crystal's structure and ground state.", "The gap of a halide in r²SCAN+rVV10 is typically 25 to 35% too narrow, by our tests.", "With spin–orbit coupling a gap in r²SCAN+rVV10 is usually too narrow, so it needn't be nearer the real one than the gap without."], "values": {"sites": {"Cs": {"Vzz_1e21_V_per_m2": 2.48, "asymmetry": 0.71, "isotope": "133Cs", "quadrupole_coupling_size_MHz": 0.206, "highest_NQR_line_MHz": 0.042}, "Sr": {"Vzz_1e21_V_per_m2": 0.37, "asymmetry": 0.0, "isotope": "87Sr", "quadrupole_coupling_size_MHz": 2.75, "highest_NQR_line_MHz": 0.458}, "I1": {"Vzz_1e21_V_per_m2": 1.7, "asymmetry": 0.0, "Vzz_axis": "along c", "isotope": "127I", "quadrupole_coupling_size_MHz": 28.3, "highest_NQR_line_MHz": 8.49}, "I2": {"Vzz_1e21_V_per_m2": 7.78, "asymmetry": 0.38, "Vzz_axis": "towards a neighbouring Sr", "isotope": "127I", "quadrupole_coupling_size_MHz": 129, "highest_NQR_line_MHz": 37.8}}}, "structure": {"cell": {"a": 11.078, "c": 22.136}, "sites": [["Cs", "18f", 0.0157, 0.4068, 0.9199], ["Sr", "3a", 0, 0, 0], ["I", "6c", 0, 0, 0.3436], ["I", "18f", 0.0075, 0.2488, 0.0834]], "relaxed_in": "r²SCAN+rVV10", "starting_structure": "a calculated one from the Alexandria database"}, "ground_state": {"method": "r²SCAN+rVV10", "program": "dft", "energy_above_hull_meV_per_atom": 31, "magnetic_order": "none"}, "notes_on_the_results": {"notes": ["By Löwdin's projections, I1's p orbital along the axis of Vzz holds 1.82 electrons, and the two across it 1.79 each on average; I2's p orbital along the axis of Vzz holds 1.77 electrons, and the two across it 1.80 each on average. These counts move charge from anions to cations, so they compare only between sites with like neighbours, and to about 0.03 electron. In our tests an imbalance of under 0.2 electron followed the gradient poorly."]}, "run_times": {"this_property": ["r²SCAN+rVV10 single point with electric field gradients (15 atoms, 4×4×4 k-mesh): 10 s on 16 vCPUs (AMD EPYC).", "r²SCAN+rVV10 single point (15 atoms, 4×4×4 k-mesh): 11 s on 16 vCPUs (AMD EPYC).", "Together these used 5.6 vCPU-minutes."]}}